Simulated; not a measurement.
{"formula": "Ba2Ru3O9(OH)", "space_group": "P2_12_12_1", "property": "magnetic ground state among collinear orders", "method": {"name": "r²SCAN", "program": "dft", "known_error": "On insulators without a U in our tests, it told rightly whether a magnet has a net moment or is an antiferromagnet in 124 of 135, missed measured ordered moments by 0.4 μB on average, and gave an order to 9 of 22 that really have none. Its competing phases and elements may have used any of our builds. Put on one zero, their energies agreed within 0.13 meV per atom in nine of ten, but about one magnetic run in fifty ended in another state."}, "notes": ["The moments are spins alone, and a site's is that within a sphere whose radius is about 0.4 of its atom's shortest bond. That holds only a third to three quarters of a 4d or 5d ion's spin.", "A label such as Ru1 counts that element's sites, in the structure's order."], "caution": "Some of these results are doubtful; see the notes after them.", "values": {"magnetic_order": "ferrimagnetic", "kind_of_order_is_decided_in_this_method": true, "net_moment_μB_per_formula_unit": 3.0, "magnetisation_T": 0.16, "site_moments_μB": {"Ru1": -1.21, "Ru2": 1.43, "Ru3": 1.45, "O2": 0.19, "O3": -0.35, "O5": 0.17, "O6": 0.18, "O7": 0.03, "O8": 0.24, "O9": 0.14, "O10": 0.03}, "list_of_orders": [{"order": "parallel spins on Ru2 and Ru3 with Ru1 opposed (0.3 to 1.4 μB on Ru)", "energy_meV_per_magnetic_atom": 0}, {"order": "spins opposed in half of the Ru2–Ru3 pairs at 2.96 Å, half of the Ru1–Ru3 pairs at 3.02 Å, all of the Ru1–Ru2 pairs at 3.49 Å, half of the Ru1–Ru3 pairs at 3.55 Å, half of the Ru2–Ru3 pairs at 3.57 Å, all of the Ru1–Ru2 pairs at 3.60 Å and half of the Ru2–Ru3 pairs at 5.67 Å", "energy_meV_per_magnetic_atom": 17.3}, {"order": "spins opposed in none of the Ru2–Ru3 pairs at 2.96 Å, none of the Ru1–Ru3 pairs at 3.02 Å, all of the Ru1–Ru2 pairs at 3.49 Å, all of the Ru1–Ru3 pairs at 3.55 Å, all of the Ru2–Ru3 pairs at 3.57 Å, all of the Ru1–Ru2 pairs at 3.60 Å and all of the Ru2–Ru3 pairs at 5.67 Å", "energy_meV_per_magnetic_atom": 22}, {"order": "spins opposed in all of the Ru2–Ru3 pairs at 2.96 Å, none of the Ru1–Ru3 pairs at 3.02 Å, all of the Ru1–Ru2 pairs at 3.49 Å, none of the Ru1–Ru3 pairs at 3.55 Å, all of the Ru2–Ru3 pairs at 3.57 Å, all of the Ru1–Ru2 pairs at 3.60 Å and none of the Ru2–Ru3 pairs at 5.67 Å (0.4 to 1.4 μB on Ru)", "energy_meV_per_magnetic_atom": 44}]}, "structure": {"cell": {"a": 7.066, "b": 9.896, "c": 12.26}, "sites": [["Ba", "4a", 0.2222, 0.1298, 0.3885], ["Ba", "4a", 0.2276, 0.667, 0.6032], ["Ru", "4a", 0.0643, 0.0108, 0.6501], ["Ru", "4a", 0.0726, 0.4946, 0.3373], ["Ru", "4a", 0.246, 0.2594, 0.7471], ["O", "4a", 0.0075, 0.353, 0.7697], ["O", "4a", 0.0022, 0.8246, 0.2278], ["O", "4a", 0.0324, 0.9433, 0.5139], ["O", "4a", 0.0389, 0.4408, 0.4947], ["O", "4a", 0.131, 0.0998, 0.7999], ["O", "4a", 0.1317, 0.5703, 0.1933], ["O", "4a", 0.1646, 0.189, 0.607], ["O", "4a", 0.1671, 0.6704, 0.3866], ["O", "4a", 0.1783, 0.0644, 0.1596], ["O", "4a", 0.1823, 0.593, 0.841], ["H", "4a", 0.1384, 0.3809, 0.5195]], "relaxed_in": "r²SCAN", "starting_structure": "a calculated one from the Materials Project"}, "ground_state": {"method": "r²SCAN", "program": "dft", "energy_above_hull_meV_per_atom": 0}, "notes_on_the_results": {"notes": ["By their coarse meshes of k-points, the list's energies can be several meV off.", "Spins are parallel out to 2.96 Å, and opposed in all of the Ru1–Ru3 pairs at 3.02 Å and in all of the Ru1–Ru2 pairs at 3.48 Å.", "This is the lowest state found from 14 collinear starts. The list's distances and energies, per Ru, are from rougher runs with fewer k-points, on the structure to which parallel spins first relaxed. The order that ends lowest has none of Ru2–Ru3 at 2.96 Å, all of Ru1–Ru3 at 3.02 Å, all of Ru1–Ru2 at 3.49 Å, all of Ru1–Ru3 at 3.55 Å, none of Ru2–Ru3 at 3.57 Å, all of Ru1–Ru2 at 3.60 Å and none of Ru2–Ru3 at 5.67 Å opposed. The list leaves out further states, from +24 up.", "Without a U, the gap in r²SCAN of a compound with moments on an open d shell can be several times too narrow.", "The ground state leaves out spin–orbit coupling, which is strong on Ru, and can change or remove the moments, and with them the order and any gap."]}}